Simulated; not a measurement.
{"formula": "CuP3O8", "space_group": "C2/m", "property": "Seebeck coefficient against doping and temperature", "of": {"carriers": "electrons"}, "method": {"name": "Boltzmann equation at a constant relaxation time, on HSE06's bands with spin–orbit coupling, as our own script fitted them to its levels and r²SCAN's", "program": "The DFT code and BoltzTraP2 26.3.1", "known_error": "In our only tests with gaps over 1 eV in r²SCAN, on three oxides and TiCoSb, whose gaps reach 2.2 eV, it fell short of all 14 measured coefficients, typically by a third."}, "notes": ["BoltzTraP2 interpolated the bands from 188 k-points that symmetry leaves distinct, and misses further points near the edges by about 1 meV.", "Each mass is that of one parabolic band with as many electrons and the same conductivity or Seebeck coefficient.", "The values without an axis are for grains of all orientations side by side. In so low a symmetry the axes are the conductivity's principal ones, which are found anew at each doping and temperature.", "While one sign of carrier conducts, the coefficient depends on how the relaxation time changes with energy, and not on its length. The second set of values has scattering in proportion to the density of states, which in doped crystals missed measurements by more, nearly always falling short, and sometimes had the wrong sign.", "Doping only moves the Fermi level in the static crystal's bands, which is crude at 10²¹ per cm³. Phonon drag and polarons are left out, and whether the crystal can be so doped or so heated isn't calculated.", "The remaining notes are on the crystal's structure and ground state.", "r²SCAN binds monovalent Cu in oxides too weakly against divalent Cu and the metal, by about 0.1 eV for each Cu atom in our test against measurement. So it makes Cu₂O unstable against CuO and Cu, though the real one is stable.", "r²SCAN puts Cu's and Ag's filled d levels too high, so such a compound's gap is typically 0.8 to 1.5 eV too narrow, and can close."], "caution": "The crystal's structure or ground state is in some doubt; see the notes after the results.", "structure": {"cell": {"a": 7.655, "b": 4.846, "c": 8.036, "beta": 100.86}, "sites": [["Cu", "2a", 0, 0, 0], ["P", "2c", 0, 0, 0.5], ["P", "4i", 0.3156, 0, 0.3164], ["O", "4i", 0.2056, 0, 0.4593], ["O", "4i", 0.2182, 0, 0.1395], ["O", "8j", 0.0597, 0.2438, 0.6523]], "relaxed_in": "r²SCAN", "starting_structure": "a calculated one from the Open Quantum Materials Database"}, "values": {"net_doping_per_cm3": [1e+18, 1e+19, 1e+20, 1e+21], "seebeck_coefficient_microvolt_per_K": {"300 K": [-440, -247, -89, -43], "600 K": [-535, -338, -160, -75], "900 K": [-602, -405, -220, -100]}, "seebeck_coefficient_with_scattering_by_density_of_states_microvolt_per_K": {"300 K": [-389, -200, -58, 8], "600 K": [-478, -283, -106, 3], "900 K": [-529, -332, -144, -20]}, "seebeck_coefficient_by_axis_microvolt_per_K": {"best conducting": {"300 K": [-441, -248, -90, -53], "600 K": [-539, -343, -166, -93], "900 K": [-615, -419, -236, -124]}, "second": {"300 K": [-440, -247, -89, -38], "600 K": [-535, -338, -159, -61], "900 K": [-597, -400, -213, -78]}, "third": {"300 K": [-437, -244, -84, -14], "600 K": [-524, -327, -144, -29], "900 K": [-575, -378, -188, -45]}}, "conductivity_over_relaxation_time_1e18_per_ohm_m_s": {"300 K": [0.045, 0.45, 4.3, 34], "600 K": [0.043, 0.43, 4.2, 32], "900 K": [0.04, 0.4, 3.9, 31]}, "conductivity_over_relaxation_time_by_axis_1e18_per_ohm_m_s": {"best conducting": {"300 K": [0.057, 0.56, 5.5, 51], "600 K": [0.055, 0.55, 5.4, 51], "900 K": [0.054, 0.54, 5.3, 50]}, "second": {"300 K": [0.055, 0.54, 5.3, 40], "600 K": [0.053, 0.52, 5.1, 37], "900 K": [0.049, 0.49, 4.7, 33]}, "third": {"300 K": [0.024, 0.23, 2.2, 10], "600 K": [0.022, 0.21, 2.0, 9.3], "900 K": [0.019, 0.18, 1.7, 8.4]}}, "fermi_level_above_the_conduction_band_bottom_eV": {"300 K": [-0.07, 0.0, 0.11, 0.4], "600 K": [-0.19, -0.07, 0.09, 0.38], "900 K": [-0.34, -0.16, 0.05, 0.36]}, "conductivity_mass_in_electron_masses": {"300 K": [0.63, 0.63, 0.65, 0.84], "600 K": [0.65, 0.65, 0.68, 0.87], "900 K": [0.7, 0.7, 0.72, 0.92]}, "seebeck_mass_in_electron_masses": {"300 K": [0.66, 0.66, 0.67, 1.5], "600 K": [0.69, 0.69, 0.72, 1.3], "900 K": [0.77, 0.78, 0.82, 1.2]}, "highest_power_factor_over_relaxation_time_1e10_W_per_m_K2_s": {"300 K": 6.3, "600 K": 18, "900 K": 31}, "doping_at_that_power_factor_per_cm3": {"300 K": 1e+21, "600 K": 1e+21, "900 K": 9e+20}, "seebeck_coefficient_at_that_power_factor_microvolt_per_K": {"300 K": -43, "600 K": -75, "900 K": -103}, "with_a_coefficient_of_at_least_100_microvolt_per_K": {"highest_power_factor_over_relaxation_time_1e10_W_per_m_K2_s": {"300 K": 3.6, "600 K": 13}, "doping_at_that_power_factor_per_cm3": {"300 K": 5e+19, "600 K": 3e+20}, "seebeck_coefficient_at_that_power_factor_microvolt_per_K": {"300 K": -131, "600 K": -101}}, "gap_of_these_bands_eV": 4.11}, "ground_state": {"method": "r²SCAN", "program": "dft", "energy_above_hull_meV_per_atom": 77, "magnetic_order": "none"}, "notes_on_the_results": {"notes": ["The bands are r²SCAN's, corrected by a fit to HSE06's own levels at 68 k-points. Near the edges the fit misses a point that is left out of it by about 7 meV, on average.", "The bands have a gap of 4.11 eV, against a gap of 2.64 eV in r²SCAN with spin–orbit coupling.", "Within 0.3 eV of their bottom, the conduction bands have minima at Γ (one valley).", "The highest power factor is sought among the dopings of 10¹⁷ to 10²¹ per cm³ that give the coefficient the carriers' own sign, and leave the Fermi level within 0.5 eV of the gap. At 300 and 600 K it is still rising at one of those limits. At 300 and 600 K its coefficient is under 100 μV/K in size, so the carriers' own conduction of heat would leave a poor thermoelectric.", "The remaining notes are on the crystal's structure and ground state.", "The crystal's relaxation moved far from the starting structure."]}, "run_times": {"this_property": ["r²SCAN+SOC single point with band energies, 5 runs (12 atoms, 64 k-points): from 11 s (bands at 18 k-points) to 24 s (bands at 78 k-points) on 16 vCPUs (Intel Xeon), summing to 82 s.", "Gaussian-process model of a hybrid's correction to the bands, 4 runs: 1 to 2 s each on 4 vCPUs (Intel Xeon), summing to 7 s.", "HSE06+SOC single point with band energies, 3 runs (12 atoms, 36 k-points, light settings): from 71 s (bands at 21 k-points) to 2.1 min (bands at 17 k-points) on 16 vCPUs (Intel Xeon), summing to 5.4 min.", "BoltzTraP2, band interpolation and Boltzmann transport (12 atoms, 6 bands, 188 irreducible k-points): 6 s on 4 vCPUs (Intel Xeon).", "BoltzTraP2, band interpolation and search for valleys (12 atoms, 6 bands, 188 irreducible k-points): 3 s on 4 vCPUs (Intel Xeon).", "Together these used 1.8 vCPU-hours."]}}